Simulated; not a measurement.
{"formula": "Sr3Sn2O7", "space_group": "Cmcm", "property": "barrier to an ion's migration", "of": {"ion": "O", "charge": -2, "mechanism": "vacancy", "path": "the easiest"}, "method": {"name": "HSE06 in a supercell, on paths from nudged elastic bands in the learned potential PET-MAD", "program": "The DFT code, with UPET 0.3.1 and ASE 3.30 for the paths", "known_error": "In our tests on 21 barriers of charged defects in insulators, nearly all of them vacancies, HSE06 missed the measured one by 0.16 eV on average and was too low in 17, where r²SCAN missed by 0.13 eV."}, "notes": ["The barrier is the least energy, above the lowest form of one isolated vacancy, at which the hops that were found join into an endless path. The energy to make the vacancy, its binding to other defects, and zero-point motion are left out.", "The supercell has 96 atoms and repeats every 8.1 Å, with the crystal's lattice held. The vacancy is made by removing O²⁻, against a uniform background charge, so no polaron goes with it. The lattice is r²SCAN's, and HSE06's own could give another barrier. The potential has no notion of charge, so its own energies may be those of another charge.", "The potential's own figures come from structures that the learned potential PET-MAD relaxed and DFT didn't. The potential was trained on r²SCAN, and has no notion of charge.", "HSE06 samples the supercell's whole zone with one special k-point.", "The limiting hop is that of DFT's path, and needn't be the one that sets the potential's own barrier.", "An element's sites are numbered in the order in which the structure lists them.", "The search follows a limited number of forms and hops, and can miss a lower path.", "Fixed settings of the search for hops, unless a run says otherwise: BFGS relaxes the defect's forms to 0.015 eV/Å or for 150 steps, whichever comes first. Each hop is first relaxed halfway along, in up to 5 of the roomiest ways past the atoms in between. Only hops that may bear on a barrier, and a few more, get a band, by one of those ways. Another way gets one only if its middle lies below that band's top, so a lower way can be missed. A band starts with 5 to 9 images between its ends, and has springs of 1 eV/Å² and the improved tangent. FIRE moves it to 0.3 eV/Å or for 25 steps, and then, with its top image climbing and looser limits for the others, to 0.04 eV/Å or for 80 steps. A band that passes a resting place is split there. A top image that hasn't settled is then moved on its own, by BFGS. A hop is given up if its ends relax to other places, if over 0.12 eV/Å is left on its top image, or if an atom jumps over 2.2 Å between images. In a larger cell BFGS relaxes each form and saddle to 0.01 eV/Å or for 110 steps, with a saddle kept from moving along its band. Any band still running 120 minutes into the search is stopped, and so is any relaxation at 180 minutes.", "Fixed settings of DFT's correction of a hop: it takes up to 10 quasi-Newton steps, which start from the potential's force constants and move no atom over 0.2 Å. They end once the next is predicted to change the energy by under 0.02 eV, or 0.06 after the last that is allowed, and that change is added. A saddle whose first forces reach 0.15 eV/Å (rms) is also tested by a step off it, if any step is left. HSE06 takes its own such steps after the semilocal functional's, from that one's geometry and force constants wherever it has settled the cell.", "The values leave out spin–orbit coupling.", "The remaining notes are on the crystal's structure and ground state.", "The gap in r²SCAN is typically 20 to 30% too narrow, by our tests."], "caution": "Some of these results are doubtful; see the notes after them.", "values": {"barrier_eV": 0.54, "path_crosses_the_crystal": "along c", "hops_calculated_in_DFT": [{"between": "O4 and O2", "length_Å": 2.95, "saddle_above_the_lowest_form_eV": 0.54}, {"between": "O4 and O3", "length_Å": 2.88, "saddle_above_the_lowest_form_eV": 0.57}, {"between": "O1 and O2", "length_Å": 2.9, "saddle_above_the_lowest_form_eV": 0.62}, {"between": "O1 and O3", "length_Å": 2.88, "saddle_above_the_lowest_form_eV": 0.71}], "energy_above_the_lowest_form_eV": {"O1": 0.0, "O4": 0.19, "O2": 0.2, "O3": 0.27}, "neighbours_of_the_moving_ion": {"at_the_limiting_saddle": "1 Sn at 1.95 Å and 2 Sr at 2.39 Å", "nearest_other_atom_there": "O at 2.80 Å", "nearest_Sn_there_had_they_not_moved": "1.82 Å", "nearest_Sn_when_it_is_on_its_lattice_site": "2 at 2.06 Å"}, "by_the_learned_potential_alone": {"barrier_without_size_correction_eV": 0.74, "energies_along_the_limiting_hop_without_size_correction_eV": [0.23, 0.28, 0.35, 0.77, 0.56, 0.33, 0.3], "limiting_hop_bows_by_Å": 0.3}}, "structure": {"cell": {"a": 20.539, "b": 5.798, "c": 5.722}, "sites": [["Sr", "4c", 0, 0.2468, 0.25], ["Sr", "8g", 0.1868, 0.2387, 0.25], ["Sn", "8g", 0.0985, 0.7489, 0.25], ["O", "4c", 0, 0.6836, 0.25], ["O", "8e", 0.0843, 0, 0], ["O", "8e", 0.3898, 0, 0], ["O", "8g", 0.197, 0.8036, 0.25]], "relaxed_in": "r²SCAN", "starting_structure": "a calculated one from the Materials Project"}, "ground_state": {"method": "r²SCAN", "program": "dft", "energy_above_hull_meV_per_atom": 1, "magnetic_order": "none"}, "notes_on_the_results": {"notes": ["In PET-MAD the perfect supercell is slightly unstable: relaxed from small random shifts, its atoms end up to 0.22 Å from their sites, and its energy falls by 1.5 meV per atom, or 0.14 eV in all. The hops are those of the distorted supercell, with one of each kind standing for the rest.", "As the potential relaxes it in this supercell, without DFT, the vacancy is lowest at O1. It is 0.23 eV higher at O4, 0.30 eV higher at O2 and 0.32 eV higher at O3.", "The barrier isn't corrected for the strain between the defect and its periodic copies, which is often worth 0.1 eV. The potential's correction, from a cell of 288 atoms (11.6 Å), wasn't applied, since the potential misses HSE06's energy for a form or saddle here by over 0.2 eV.", "For comparison, r²SCAN by the DFT code puts the limiting saddle 0.60 eV above the same form of the vacancy, in the same supercell, where HSE06 has 0.54.", "On the vacancy as r²SCAN had relaxed it, HSE06 found forces of 0.06 eV/Å (rms), and took 1 step, which moved atoms by up to 0.03 Å. On the saddle as r²SCAN had relaxed it, HSE06 found forces of 0.07 eV/Å (rms), and took 1 step, which moved atoms by up to 0.04 Å.", "Of 23 candidate hops, the potential has a finished band for 11. With no correction for the cell's size, it has the limiting hop's top at 0.77 eV. The lowest hops that this calculation left to the potential are one from O2 to O3, of 2.95 Å in the ab plane, with its top at 1.32 eV; one from O2 to O2, of 2.86 Å along c, at 1.40 eV; one from O4 to O4, of 3.66 Å in the bc plane, at 2.03 eV. Those with no finished band include one from O4 to O4, of 3.63 Å in the ab plane, whose roughly relaxed middle lies at 1.99 eV.", "HSE06's barrier was sought only for the easiest path. In the semilocal functional, the easiest path takes 0.60 eV, and joining hops into one network in all three directions takes 1.84 eV, by a calculation that rests partly on structures which only the potential PET-OMat relaxed.", "The saddle that limits the potential's easiest path in the larger cell lies there at 0.64 eV, against 0.82 eV in the supercell, so the cell's size may matter more than usual.", "In the supercell the potential has 0.82 eV for the saddle that limits its own easiest path, and on the same structures, with no atom moved, a second potential, PET-OMat, has 0.79 eV."]}, "run_times": {"this_property": ["HSE06 single point, 17 runs: from 17 s (24 atoms, 15 k-points) to 1.8 min (95 atoms, 1 k-point, charged cell) on 16 vCPUs (AMD EPYC), summing to 23 min.", "r²SCAN single point, 17 runs: from 10 s (24 atoms, 15 k-points) to 45 s (95 atoms, 1 k-point, charged cell) on 4 vCPUs (AMD EPYC), summing to 10 min.", "The learned potential PET-MAD, relaxations and nudged elastic bands for a vacancy's hops, then single points of the smaller cell in PET-OMat (95 atoms, at least 11 paths, minima and saddles relaxed again with 287 atoms): 37 min on 16 vCPUs (AMD EPYC).", "The learned potential PET-MAD, finite-difference Hessian to precondition DFT's steps, 8 runs (95 atoms): 94 s to 2.7 min each on 4 vCPUs, summing to 19 min.", "Together these used 18 vCPU-hours."]}}